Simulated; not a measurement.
{"formula": "CaLaAu2", "space_group": "P2_1/m", "property": "Mössbauer parameters", "of": {"nucleus": "197Au"}, "method": {"name": "r²SCAN", "program": "dft", "known_error": "Those of linear gold(I) were 11 to 38% too small, and those of square-planar gold(III) up to 1.9 mm/s off, most of all where the measured one is near zero."}, "notes": ["Spin–orbit coupling is left out, which can move the gradients at and beside Au. In our tests it moved some heavy elements' by next to nothing, and Bi's in Bi₂Se₃ by over half.", "Where the asymmetry is near 1, the signs and Vzz's axis say little.", "The line was fitted to shifts from −1.47 to +2.45 mm/s, so one outside that range may be further off."], "caution": "The crystal's structure or ground state is in some doubt; see the notes after the results.", "structure": {"cell": {"a": 5.847, "b": 4.781, "c": 7.568, "beta": 90.87}, "sites": [["Ca", "2e", 0.1432, 0.25, 0.184], ["La", "2e", 0.354, 0.25, 0.6882], ["Au", "2e", 0.6472, 0.25, 0.0389], ["Au", "2e", 0.8491, 0.25, 0.537]], "relaxed_in": "r²SCAN", "starting_structure": "a guess, made by putting other elements into another crystal's structure, and relaxing or resizing it with learned potentials"}, "values": {"sites": {"Au1": {"isomer_shift_mm_per_s": null, "quadrupole_splitting_mm_per_s": 2.02, "Vzz_1e21_V_per_m2": 18.4, "asymmetry": 0.48, "Vzz_axis": "at 75° to its shortest bond (to Au)"}, "Au2": {"isomer_shift_mm_per_s": null, "quadrupole_splitting_mm_per_s": 1.78, "Vzz_1e21_V_per_m2": 14.6, "asymmetry": 0.99}}}, "ground_state": {"method": "r²SCAN", "program": "dft", "energy_above_hull_meV_per_atom": 0, "magnetic_order": "none"}, "notes_on_the_results": {"notes": ["The parameters are for atoms at rest. Velocities are for the γ ray of 77.3 keV. The splitting has the sign of eQVzz, for the ground level's tabulated quadrupole moment Q of +547 mb (Stone, IAEA, INDC(NDS)-0833, 2021). A site's number counts its element's sites in the structure's order.", "At Au1 the isomer shift comes out as +6.81 mm/s.", "At Au2 the isomer shift comes out as +6.83 mm/s.", "At Au2 the asymmetry is so near 1 that the quadrupole splitting and Vzz have no sign.", "By Löwdin's projections in the DFT code, Au1's d orbitals hold 9.65 electrons, and dxy + dx²−y² − (dxz + dyz)/2 − dz² is +0.01, with z along the axis of Vzz; Au2's d orbitals hold 9.61 electrons, and dxy + dx²−y² − (dxz + dyz)/2 − dz² is −0.01, with z along the axis of Vzz. These counts move charge from anions to cations, so they compare only between sites with like neighbours, and to about 0.03 electron. A positive imbalance makes Vzz more positive, but uneven p orbitals, which aren't counted, often outweigh it.", "The isomer shift is against a source in Pt, from the density at the nucleus by a straight line that is fitted to the measured shifts of 12 sites. It misses those by nearly a fifth of their range, so the shift isn't given as a value.", "The remaining notes are on the crystal's structure and ground state.", "Learned potentials relaxed some other structures of this formula and put them higher, and DFT didn't calculate them, so one may still be lower."]}, "run_times": {"this_property": ["r²SCAN single point with electric field gradients (8 atoms, 1,848 k-points): 2.3 min on 16 vCPUs (Intel Xeon).", "r²SCAN single point with electric field gradients on a coarser k-mesh as a check (8 atoms, 864 k-points): 2.3 min on 4 vCPUs (Intel Xeon).", "r²SCAN single point (8 atoms, 420 k-points): 11 s on 16 vCPUs (AMD EPYC).", "Together these used 49 vCPU-minutes."]}}